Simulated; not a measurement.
{"formula": "LiBF4", "space_group": "P3_121", "property": "electronic permittivity and Born charges", "method": {"name": "HSE06 perturbation theory, with the ions held, on the structure from r²SCAN", "program": "dft", "known_error": "In our tests of HSE06 on 19 crystals without moments, the electronic permittivity was typically 2% from the measured one, and at worst 35% too low."}, "notes": ["The indices and the reflectance, at normal incidence, hold well below the gap and above the vibrations, and the polarisability is by Clausius and Mossotti's relation. A single permittivity is a mean over directions, and the single index and the reflectance follow from the mean electronic permittivity. The principal indices are listed lowest first, and the birefringence is their spread.", "Tensors have x along a and y in the plane of a and b, and a Born tensor is that of the atom at its site's listed position, with a row for each direction of the field. An element's sites are numbered in the structure's order.", "The structure's stability wasn't tested in HSE06.", "The remaining notes are on the crystal's structure and ground state.", "The gap of a halide in r²SCAN is typically 25 to 35% too narrow, by our tests."], "structure": {"cell": {"a": 4.815, "c": 10.917}, "sites": [["Li", "3a", 0.4557, 0, "1/3"], ["B", "3b", 0.45, 0, "5/6"], ["F", "6c", 0.0889, 0.6628, 0.2657], ["F", "6c", 0.1529, 0.7418, 0.7983]], "relaxed_in": "r²SCAN", "starting_structure": "a measured one from the Crystallography Open Database"}, "values": {"electronic_permittivity": 1.66, "refractive_index": 1.29, "principal_refractive_indices": [1.287, 1.287, 1.29], "birefringence": 0.003, "reflectance_below_the_gap": 0.016, "electronic_polarisability_Å3_per_formula_unit": 3.14, "electronic_permittivity_tensor": [[1.66, 0, 0], [0, 1.66, 0], [0, 0, 1.66]], "born_charges_e": [{"site": "Li", "mean": 1.06, "tensor": [[0.97, 0, 0], [0, 1.12, -0.05], [0, 0.06, 1.08]]}, {"site": "B", "mean": 2.27, "tensor": [[2.2, 0, 0], [0, 2.32, -0.04], [0, 0.04, 2.31]]}, {"site": "F1", "mean": -0.83, "tensor": [[-0.59, -0.06, -0.02], [-0.06, -0.92, -0.38], [-0.01, -0.4, -1.0]]}, {"site": "F2", "mean": -0.83, "tensor": [[-0.76, -0.32, -0.13], [-0.32, -1.04, -0.23], [-0.12, -0.23, -0.7]]}]}, "ground_state": {"method": "r²SCAN", "program": "dft", "energy_above_hull_meV_per_atom": 5, "magnetic_order": "none"}, "notes_on_the_results": {"notes": ["The remaining notes are on the crystal's structure and ground state.", "The crystal lies 5 meV per atom above another structure of this formula, one from our own calculations in space group Cmcm."]}, "run_times": {"this_property": ["HSE06 single point (18 atoms, 18 k-points): 11 s on 16 vCPUs (AMD EPYC).", "HSE06 DFPT permittivity and Born charges with their ground state (18 atoms, 18 k-points, further k-points of its own for the field's response): 39 s on 16 vCPUs (AMD EPYC).", "Together these used 13 vCPU-minutes."]}}